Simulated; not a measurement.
{"material": "amorphous SiO₂/largely crystalline HfO₂ with an oxide layer of 50% Rb and 50% Sr, at 10.9×10¹⁴ cations/cm²", "family": "thinner and thicker dipole layers between amorphous silica and largely crystalline hafnia", "design": {"dopant": "Rb", "codopant": "Sr", "share": 50, "cations": 12}, "added_cations_1e14_per_cm2": {"Rb": 5.44, "Sr": 5.44}, "method": "Learned potentials made this structure. NEP89 quenched the two films, and PET-MAD relaxed them, and then, with every mass set to 25 u, melted the middle of the stack at 5000 K, held it at 3200 K for 4.5 ps, cooled it to 1400 K in 9 ps and then to 100 K, and relaxed it. r²SCAN at 500 eV (PAW, Γ point, dipole correction) then relaxed it for up to 12 steps, towards 0.12 eV/Å. Atoms tagged 0 stayed where the potentials put them, and those tagged 2 moved as one body. The undoped stacks' and crystalline oxides' values were calculated beforehand in the DFT code, with the same PAW files. A threshold shift is the vacuum step of a blank, which is the same stack with a layer of HfO₂, less this stack's. The blank's layer has as many cations as this one. What HSE06 adds to the blank is taken from a blank with eight. No cell was tested for whether bonds still join the silica to the hafnia.", "check_against_measurements": "At this dose the method failed its check. With La, Al and Y, mean shifts from the blank were 0.37 V off, where predicting no shift gives 0.29, though the three came out in the measured order. From the stack with no layer, which wasn't the check's zero, they were 0.20 V off. The measured values were interpolated or scaled from other doses, and the other elements and quantities are unchecked at this one. No measured shift was compared for Rb. Measured with Sr alone, in other stacks: the most negative of five caps of unknown dose (Kirsch et al., Applied Physics Letters, 2008), whose shifts were 0.25 to 0.6 V in size (Sivasubramani et al., VLSI Symposium 2007).", "limits": "There is no silicon channel, gate metal or fixed charge, and the layer was put at the interface by hand. The potentials have no explicit long-range electrostatics. PET-MAD's energies favour large dipoles more than r²SCAN's do, so it probably exaggerates differences between layers. The slab's free faces can set its gap. The melt's height is fixed by an assumed volume for each oxide, which the added thickness mostly repeats.", "note": "This is one small glass. Its step scatters from glass to glass by 0.6 to 1.2 V, depending on the layer, so only the mean of many is a prediction. A state's shares are as the DFT code divides it among the atoms, and another division would give other shares.", "zero_of_the_shifts": "The blank only adds HfO₂ to HfO₂, which should shift nothing, yet its vacuum step lies 0.41 ± 0.05 V from that of the stack with no layer, for an unknown cause. So the zero of these shifts is unsure by about that much, and those from the blank were mostly more negative than the measured ones.", "threshold_shift_of_all_cells_V": {"mean": -2.36, "standard_error": 0.113, "cells": 120, "mean_from_the_stack_with_no_layer": -1.944}, "r2SCAN": {"vacuum_step_hafnia_less_silica_eV": 1.146, "slab_gap_eV": 2.973, "highest_filled_state_shares": {"O": 0.94, "Si": 0.0, "Hf": 0.03, "Sr": 0.01, "Rb": 0.02}, "lowest_empty_state_shares": {"O": 0.67, "Si": 0.24, "Hf": 0.0, "Sr": 0.01, "Rb": 0.08}, "threshold_shift_V": -2.86, "largest_force_left_eV_per_angstrom": 0.119, "dopants": {"Rb": {"effective_coordination_number": 4.62, "oxygen_bond_angstrom": 2.863, "share_of_its_oxygens_on_Si": 0.61, "share_of_its_oxygens_on_Hf": 0.48}, "Sr": {"effective_coordination_number": 5.17, "oxygen_bond_angstrom": 2.486, "share_of_its_oxygens_on_Si": 0.21, "share_of_its_oxygens_on_Hf": 0.88}}, "Si_O_Si_bridges": 44, "oxygens_on_one_Si": 8, "O_O_bonds": 0}, "structure_from_the_learned_potentials": {"cell_angstrom": [10.5, 10.5, 31.0], "elements": "O Si Si O O Si Si O O Si O O O O O O Si Si O O O O O Si O O O O O Si O O Si Si Si O O O O O Si O Si O O Si O Si O O O O O O Si Si Si O Si O Si O O O O O Si Si Si O O O O O O O Hf O O Hf Hf O Hf O Hf O O Hf O O O Hf O O Hf O Hf O O Hf O O O O Hf O O O Hf Hf O O O Hf O Hf O Hf O O O Hf O Hf O Hf O O O Hf O O Hf O O Hf O Hf O O O Hf O O Sr Sr Rb O O O O O Rb O O O Rb Rb Sr Sr Rb Sr O Sr Rb", "tags": "011101101001001000001100111100000101100011010011010001100011010011011000122121121211212112122221111211222212211222212111211221121211122122112122111111111111111111111", "positions_angstrom": [[3.617, 1.126, 7.544], [0.175, 1.759, 11.82], [7.941, 0.59, 11.987], [7.971, 0.799, 10.38], [2.63, 7.328, 5.717], [7.023, 5.648, 11.718], [3.142, 1.348, 11.593], [6.095, 4.151, 5.954], [7.249, 6.899, 12.761], [1.507, 3.139, 6.34], [9.418, 0.23, 6.171], [2.298, 8.454, 10.224], [2.141, 4.634, 6.101], [0.182, 6.115, 6.163], [6.097, 2.841, 10.303], [10.441, 2.784, 6.007], [6.279, 2.517, 6.144], [1.749, 6.162, 6.493], [7.219, 9.412, 7.022], [8.988, 1.961, 8.094], [3.773, 10.379, 11.566], [0.063, 3.29, 11.99], [2.459, 2.173, 5.443], [8.832, 9.543, 7.123], [6.37, 4.292, 12.439], [4.678, 8.083, 11.351], [8.803, 7.962, 10.932], [2.812, 9.302, 18.259], [9.32, 8.074, 6.727], [2.61, 7.685, 8.812], [4.846, 8.746, 6.484], [6.202, 2.205, 7.743], [6.778, 5.261, 6.944], [8.332, 8.181, 12.503], [9.443, 6.507, 7.099], [0.001, 1.253, 10.227], [6.838, 1.671, 12.566], [1.699, 2.822, 7.934], [9.465, 6.393, 8.73], [7.808, 2.2, 5.692], [2.915, 7.998, 17.25], [5.945, 6.044, 10.588], [3.26, 8.761, 6.26], [0.439, 6.251, 10.975], [5.09, 1.649, 5.427], [9.194, 1.832, 6.469], [2.802, 1.793, 10.07], [3.221, 8.816, 11.536], [9.324, 9.931, 8.622], [8.44, 5.392, 10.984], [3.969, 6.852, 9.126], [2.619, 8.9, 7.738], [6.53, 4.688, 8.444], [2.676, 8.434, 12.959], [5.875, 2.814, 11.897], [3.077, 2.262, 8.571], [6.088, 8.315, 7.39], [6.265, 6.781, 6.9], [9.531, 6.581, 10.404], [1.679, 1.216, 12.333], [3.602, 1.123, 5.913], [4.284, 2.424, 12.165], [8.343, 5.433, 6.6], [1.749, 6.509, 8.1], [7.459, 9.617, 12.48], [9.465, 8.231, 13.584], [5.746, 3.326, 8.821], [9.209, 0.866, 9.332], [5.21, 7.345, 10.027], [5.972, 8.356, 9.022], [3.092, 10.142, 5.41], [4.138, 3.494, 8.671], [3.453, 0.598, 15.047], [0.222, 7.916, 23.566], [0.27, 9.667, 25.521], [8.369, 9.153, 18.23], [1.636, 9.665, 24.046], [3.045, 2.429, 17.344], [9.456, 0.877, 12.586], [6.885, 2.658, 24.065], [0.019, 7.841, 21.531], [5.474, 0.913, 23.576], [7.924, 2.622, 20.295], [1.268, 0.589, 19.855], [9.477, 4.409, 25.157], [1.092, 8.001, 19.867], [8.329, 9.663, 25.587], [10.423, 4.381, 21.322], [7.168, 6.569, 17.181], [7.996, 4.408, 23.778], [6.43, 3.976, 19.761], [6.885, 6.159, 24.064], [3.072, 9.663, 25.581], [8.331, 6.162, 25.586], [1.636, 2.664, 24.044], [6.572, 0.982, 19.813], [5.389, 8.081, 21.46], [4.171, 2.633, 21.613], [1.446, 6.194, 21.916], [6.888, 9.66, 24.06], [1.358, 9.665, 21.978], [4.144, 9.726, 21.871], [5.515, 2.658, 25.537], [5.47, 4.408, 23.578], [1.635, 6.165, 24.046], [2.751, 7.916, 23.762], [1.158, 4.654, 19.756], [8.0, 7.91, 23.773], [9.475, 7.911, 25.156], [5.32, 4.265, 21.41], [6.246, 6.204, 21.78], [5.471, 7.904, 23.578], [8.33, 2.658, 25.59], [9.477, 0.912, 25.155], [5.516, 6.157, 25.537], [2.698, 9.618, 20.357], [0.22, 4.414, 23.565], [5.193, 0.947, 21.427], [9.355, 9.473, 21.275], [9.135, 1.013, 19.756], [0.272, 2.664, 25.522], [2.143, 1.988, 15.66], [6.682, 2.61, 21.957], [4.218, 4.412, 25.159], [5.515, 9.661, 25.528], [2.39, 6.231, 19.996], [9.384, 6.238, 21.306], [2.754, 0.913, 23.76], [9.298, 2.637, 21.768], [4.218, 7.912, 25.159], [3.698, 7.729, 20.492], [6.707, 9.68, 21.86], [0.056, 0.95, 21.408], [2.75, 4.417, 23.763], [0.271, 6.162, 25.523], [7.84, 9.899, 20.022], [0.224, 0.918, 23.565], [4.22, 0.911, 25.157], [0.527, 0.839, 15.96], [1.258, 2.639, 21.838], [8.002, 0.911, 23.77], [6.574, 8.335, 17.459], [3.073, 2.664, 25.573], [3.073, 6.166, 25.578], [2.63, 2.7, 19.753], [7.734, 6.004, 19.527], [2.555, 5.063, 12.317], [1.753, 8.23, 16.157], [3.964, 0.627, 19.824], [4.487, 8.046, 16.73], [6.316, 8.362, 19.586], [9.137, 4.077, 19.677], [4.791, 4.9, 17.242], [1.751, 3.693, 14.841], [2.676, 6.559, 17.998], [6.404, 9.805, 16.134], [0.505, 4.99, 17.098], [10.415, 3.974, 9.453], [4.498, 0.499, 17.486], [0.321, 9.885, 17.937], [8.341, 1.068, 15.476], [0.958, 9.461, 14.286], [3.898, 4.965, 20.225], [4.763, 9.242, 14.426], [10.054, 5.308, 13.657]]}, "structure_after_r2SCAN": {"cell_angstrom": [10.5, 10.5, 31.0], "elements": "O Si Si O O Si Si O O Si O O O O O O Si Si O O O O O Si O O O O O Si O O Si Si Si O O O O O Si O Si O O Si O Si O O O O O O Si Si Si O Si O Si O O O O O Si Si Si O O O O O O O Hf O O Hf Hf O Hf O Hf O O Hf O O O Hf O O Hf O Hf O O Hf O O O O Hf O O O Hf Hf O O O Hf O Hf O Hf O O O Hf O Hf O Hf O O O Hf O O Hf O O Hf O Hf O O O Hf O O Sr Sr Rb O O O O O Rb O O O Rb Rb Sr Sr Rb Sr O Sr Rb", "tags": "011101101001001000001100111100000101100011010011010001100011010011011000122121121211212112122221111211222212211222212111211221121211122122112122111111111111111111111", "positions_angstrom": [[3.617, 1.126, 7.544], [0.072, 1.776, 11.831], [7.883, 0.561, 11.974], [7.929, 0.782, 10.362], [2.63, 7.328, 5.717], [6.975, 5.633, 11.7], [3.079, 1.378, 11.609], [6.095, 4.151, 5.954], [7.189, 6.873, 12.742], [1.507, 3.139, 6.34], [9.418, 0.23, 6.171], [2.268, 8.463, 10.2], [2.141, 4.634, 6.101], [0.182, 6.115, 6.163], [6.088, 2.838, 10.299], [10.441, 2.784, 6.007], [6.279, 2.517, 6.144], [1.749, 6.162, 6.493], [7.219, 9.412, 7.022], [8.988, 1.961, 8.094], [3.673, 10.395, 11.592], [-0.166, 3.292, 12.004], [2.459, 2.173, 5.443], [8.832, 9.543, 7.123], [6.328, 4.284, 12.427], [4.638, 8.13, 11.334], [8.719, 7.945, 10.907], [2.675, 9.381, 18.131], [9.32, 8.074, 6.727], [2.61, 7.685, 8.812], [4.846, 8.746, 6.484], [6.202, 2.205, 7.743], [6.778, 5.261, 6.944], [8.255, 8.161, 12.485], [9.443, 6.507, 7.099], [-0.04, 1.266, 10.233], [6.792, 1.656, 12.543], [1.699, 2.822, 7.934], [9.465, 6.393, 8.73], [7.808, 2.2, 5.692], [2.797, 8.062, 17.152], [5.895, 6.048, 10.582], [3.26, 8.761, 6.26], [0.384, 6.266, 10.988], [5.09, 1.649, 5.427], [9.194, 1.832, 6.469], [2.786, 1.786, 10.06], [3.161, 8.824, 11.532], [9.324, 9.931, 8.622], [8.378, 5.38, 10.941], [3.969, 6.852, 9.126], [2.619, 8.9, 7.738], [6.53, 4.688, 8.444], [2.58, 8.404, 12.923], [5.835, 2.807, 11.889], [3.077, 2.262, 8.571], [6.088, 8.315, 7.39], [6.265, 6.781, 6.9], [9.475, 6.576, 10.411], [1.602, 1.316, 12.315], [3.602, 1.123, 5.913], [4.243, 2.445, 12.151], [8.343, 5.433, 6.6], [1.749, 6.509, 8.1], [7.386, 9.591, 12.435], [9.39, 8.188, 13.557], [5.746, 3.326, 8.821], [9.181, 0.865, 9.337], [5.189, 7.368, 10.04], [5.972, 8.356, 9.022], [3.092, 10.142, 5.41], [4.138, 3.494, 8.671], [3.23, 0.699, 14.865], [0.041, 8.032, 23.44], [0.09, 9.783, 25.394], [8.21, 9.3, 18.073], [1.456, 9.781, 23.92], [2.901, 2.491, 17.22], [9.4, 0.819, 12.571], [6.704, 2.774, 23.938], [-0.151, 7.952, 21.412], [5.293, 1.029, 23.45], [7.757, 2.739, 20.17], [1.096, 0.684, 19.73], [9.296, 4.525, 25.03], [0.921, 8.102, 19.731], [8.148, 9.779, 25.46], [10.252, 4.483, 21.208], [7.088, 6.668, 17.059], [7.816, 4.524, 23.651], [6.259, 4.096, 19.634], [6.704, 6.275, 23.938], [2.891, 9.779, 25.454], [8.15, 6.279, 25.46], [1.455, 2.78, 23.917], [6.392, 1.11, 19.651], [5.224, 8.201, 21.347], [3.997, 2.743, 21.482], [1.282, 6.318, 21.788], [6.708, 9.776, 23.934], [1.178, 9.773, 21.844], [3.972, 9.838, 21.757], [5.334, 2.775, 25.41], [5.289, 4.524, 23.452], [1.454, 6.281, 23.92], [2.57, 8.032, 23.636], [0.993, 4.766, 19.637], [7.819, 8.026, 23.646], [9.294, 8.027, 25.03], [5.15, 4.373, 21.296], [6.071, 6.32, 21.639], [5.29, 8.02, 23.451], [8.149, 2.774, 25.463], [9.296, 1.028, 25.029], [5.335, 6.273, 25.41], [2.538, 9.718, 20.254], [0.039, 4.53, 23.438], [5.023, 1.065, 21.311], [9.178, 9.561, 21.1], [8.963, 1.13, 19.629], [0.092, 2.78, 25.395], [1.947, 2.051, 15.578], [6.505, 2.723, 21.82], [4.037, 4.528, 25.032], [5.334, 9.777, 25.401], [2.226, 6.335, 19.904], [9.223, 6.344, 21.196], [2.573, 1.029, 23.634], [9.116, 2.754, 21.646], [4.038, 8.028, 25.032], [3.542, 7.834, 20.376], [6.534, 9.806, 21.706], [-0.114, 1.065, 21.285], [2.569, 4.533, 23.636], [0.09, 6.279, 25.396], [7.658, 10.026, 19.88], [0.044, 1.034, 23.438], [4.039, 1.027, 25.03], [0.368, 0.861, 15.878], [1.079, 2.749, 21.693], [7.821, 1.027, 23.643], [6.459, 8.422, 17.337], [2.892, 2.78, 25.446], [2.892, 6.282, 25.451], [2.456, 2.806, 19.643], [7.562, 6.118, 19.468], [2.419, 5.199, 12.621], [1.667, 8.252, 16.017], [3.785, 0.73, 19.713], [4.37, 8.094, 16.643], [6.157, 8.466, 19.436], [8.971, 4.192, 19.54], [4.659, 4.955, 17.278], [1.495, 3.752, 14.776], [2.537, 6.636, 17.902], [6.236, 9.915, 16.017], [0.269, 5.222, 17.094], [10.488, 3.998, 9.503], [4.361, 0.597, 17.433], [0.155, 9.928, 17.89], [8.182, 1.198, 15.628], [0.835, 9.507, 14.238], [3.731, 5.07, 20.107], [4.559, 9.311, 14.423], [9.808, 5.227, 13.75]]}, "run_times": ["melt and quench of 2 cells with the learned potential PET-MAD, 64 runs (165 atoms): 2,137 to 5,387 s each on 4 vCPUs (AMD EPYC, Intel Xeon).", "r²SCAN relaxation, 121 runs (165 atoms): 129 to 1,321 s each on 16 vCPUs (AMD EPYC, Intel Xeon).", "HSE06 single point, 4 runs (165 atoms): 450 to 978 s each on 16 vCPUs (AMD EPYC, Intel Xeon)."]}